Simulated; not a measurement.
{"what": "The least recoil energy that knocks O off a surface, as in sputtering and in the ion step of plasma atomic layer etching", "surface": "bare TiN(100), then modified (N replaced by O: 1 in the cell, or 1.4 per nm²)", "kick": "It's given to the O atom, along the outward normal.", "series": "Other records change the material, its ending, the modifier, its coverage, the kicked atoms or the angle.", "method": "Born–Oppenheimer molecular dynamics in plane-wave PAW DFT, with r²SCAN in VASP, a cutoff of 400 eV and no dipole correction. It has a shifted 2×2 mesh, Gaussian smearing of 0.2 eV, whose free energy it follows, and the PAW files N, O and Ti_pv.", "search": "The kicked atoms are given one common velocity, and the rest start still, at 0 K. Velocity Verlet moves them on VASP's forces, with no thermostat and a time step that keeps each move under about 0.1 Å. As bonds stretch, the electrons are solved again from spin-polarised starts, and a lower state is taken. A trial near the threshold then goes back to about where that state became the lower. The energy that it still gains is added to the outward motion of the kicked atoms and their ligands. A trial ends once the leading atom has turned back, or has come clear, with whatever it carries, by 2.5 Å more than the covalent radii's sum and at least 4 Å, or by 0.8 Å less once it's over the whole slab and pulled by under 0.2 eV/Å. One that does neither in 1.6 ps or 700 steps, or that nears the slab's next image, counts as not leaving. One that is clear counts as leaving if it has energy to spare. That is its kinetic energy along the normal, less the binding that remains and the numerical drift of the total energy, of which a hot molecule, or one with atoms that weren't kicked, is charged only its rise's share. The binding comes from the slab and the fragment calculated apart, each neutral and as it stands. Kicks are tried until one that takes it off and one that doesn't lie within 6%. That assumes that a stronger kick never does less, which can fail where the atom runs into others or can take them with it. Where that seemed likely, a weaker kick was tried too.", "limits": "This is one site and one direction, and counts only the first flight. What leaves is taken to be neutral, and the electrons stay in their lowest state that was found. Their total spin is free to change, which a real flight may be too quick for, and would then cost more. There are no vibrations, which would spread the threshold, and no spin–orbit coupling, which would lower it for a heavy open-shell atom. It isn't the ion energy at which sputtering begins, since an ion passes on only part of its energy, and that has to be turned outwards.", "check_against_measurements": "Three thresholds in r²SCAN were checked against electron-beam damage. A threshold's largest part is the energy to free an atom, which was checked by 24 elements' cohesive energies, without zero-point or spin–orbit terms. In r²SCAN those are a mean of 0.36 eV (6%) off, and the differences between elements 0.51 eV (25%), of which 94% have the right sign. The three thresholds meet the marks that were set beforehand, and those differences miss theirs, of 20%. Neither check has a surface of this sort, so it's unchecked.", "slab": "Ti₃₂N₃₁O, over 71 Å². The slab was cut from the bulk crystal, with 4 atomic layers. The lowest 2 are held at the bulk's places. The modified layer is the lowest, in r²SCAN+rVV10 in our DFT code, of those that learned potentials proposed after 6,695 trial structures. A plasma leaves a layer that is less ordered, and often thicker. Its lattice is r²SCAN+rVV10's, from our DFT code. Its free atoms were relaxed in r²SCAN in VASP, to a largest force of 0.03 eV/Å.", "threshold_in_r²SCAN": {"eV": 8.92, "between_eV": [8.464, 8.929], "found": "where the spare energy vanishes, by interpolation", "the_O_leaves_just_above_it_as": "O", "ratio_to_the_frozen_removal_energy": 1.12}, "the_kicked_atoms": {"about": "In r²SCAN, before the kick. Bonds are judged by distance, up to 1.25 times the covalent radii's sum, but none is counted between a compound's cations, and only one for an H on a non-metal. Bader's charges scatter by about 0.1 e between like atoms.", "kicked_mass_Da": 16.0, "depth_of_the_O_under_the_highest_atom_Å": 0.14, "bonds_to_the_rest_Å": {"O–Ti": [2.16, 2.22, 2.22, 2.22, 2.22]}, "Bader_charges_e": {"the_kicked_O": -1.42, "mean_of_the_atoms_that_hold_it": {"Ti": 1.76}}}, "frozen_removal_energy": {"about": "The energy to take the kicked atoms far away with every atom frozen, theirs and the slab's, as single points on the r²SCAN structure. The slab and the free atoms are each neutral, and each the lowest that a few starting spins led to. The other methods start from r²SCAN's electronic states, and only rVV10 has long-range dispersion. Nothing relaxes, so it's more than a desorption energy.", "eV": {"r²SCAN": 7.98, "r²SCAN+rVV10": 8.1, "PBEsol": 8.3, "RPBE": 7.25}, "the_methods": "agree that it costs energy", "spread_eV": 1.05, "spread_%_of_r²SCAN's": 13.2, "moments_in_r²SCAN_μB": {"free O": 2, "the slab that is left": 0.0}}, "trials_in_r²SCAN": [{"kick_eV": 8.464, "outcome": "O comes clear, but would fall back", "after_fs": 100, "steps_calculated": 60, "highest_rise_Å": 4.18, "kinetic_energy_along_the_normal_eV": 0.15, "binding_that_remains_eV": 0.82, "spare_eV": -0.53, "gained_by_changes_of_spin_state_eV": 0.03, "drift_of_the_total_energy_%_of_the_kick": -1.6}, {"kick_eV": 8.929, "outcome": "O leaves", "after_fs": 72, "steps_calculated": 52, "highest_rise_Å": 4.08, "kinetic_energy_along_the_normal_eV": 0.77, "binding_that_remains_eV": 0.71, "spare_eV": 0.02, "gained_by_changes_of_spin_state_eV": 0.04, "drift_of_the_total_energy_%_of_the_kick": 0.4}, {"kick_eV": 9.42, "outcome": "O leaves", "after_fs": 69, "steps_calculated": 61, "highest_rise_Å": 4.37, "kinetic_energy_along_the_normal_eV": 1.31, "binding_that_remains_eV": 0.7, "spare_eV": 0.59, "gained_by_changes_of_spin_state_eV": 0.04, "drift_of_the_total_energy_%_of_the_kick": 0.2}, {"kick_eV": 11.47, "outcome": "O leaves", "after_fs": 51, "steps_calculated": 48, "highest_rise_Å": 4.29, "kinetic_energy_along_the_normal_eV": 3.4, "binding_that_remains_eV": 0.75, "spare_eV": 2.67, "gained_by_changes_of_spin_state_eV": 0.48, "drift_of_the_total_energy_%_of_the_kick": -0.2}], "the_slowest_flight_that_left": {"about": "In r²SCAN, after the kick of 8.929 eV. The rise, the kinetic energy and the pull are along the normal, for the centre of mass of the kicked atoms with any ligands that hung on them, less any that have broken away. Their moment is that within the PAW spheres, which hold only part of it.", "columns": ["fs", "rise_Å", "kinetic_energy_eV", "the_cell's_potential_energy_eV", "pull_back_eV_per_Å", "moment_μB"], "rows": [[5.25, 0.54, 8.39, 0.54, 1.72, 0.0], [10.77, 1.08, 7.17, 1.71, 2.87, 0.0], [15.81, 1.52, 5.76, 2.99, 3.53, 0.0], [22.83, 2.05, 3.82, 4.72, 3.57, 0.0], [31.69, 2.58, 2.29, 6.28, 2.27, 0.79], [41.08, 3.02, 1.47, 7.26, 1.42, 0.96], [55.32, 3.55, 0.95, 7.69, 0.51, 1.13], [71.9, 4.08, 0.77, 7.67, 0.13, 1.2]], "hardest_pull_eV_per_Å": 3.72, "at_a_rise_of_Å": 1.96, "as_O_comes_clear": {"angle_from_the_normal_deg": 0, "kinetic_energy_of_its_sideways_motion_eV": 0.0, "kinetic_energy_of_the_slab_eV": 0.53, "largest_move_of_an_atom_of_the_slab_Å": 0.13}}, "least_energy_of_a_particle_that_could_give_the_kick": {"about": "By the kinematics of one elastic head-on collision, from the r²SCAN threshold. They hold only for one direct hit from behind the atom, as by an electron that has crossed a thin foil, and aren't thresholds for a plasma's ions.", "an_ion_eV": {"He": 13.9, "Ne": 9.04, "Ar": 10.9, "Kr": 16.6, "Xe": 23.0}, "an_electron_keV": 61.3}, "tests_of_the_method": {"The frozen removal energy in r²SCAN on a shifted 4×4 mesh": {"eV": 8.05, "difference_eV": 0.08, "difference_%": 1.0}, "The whole search in PBEsol, on the slab relaxed in it at the same lattice": {"eV": 9.05, "difference_eV": 0.13, "difference_%": 1.5, "between_eV": [8.662, 9.138]}, "The whole search in RPBE, on the slab relaxed in it at the same lattice": {"eV": 8.14, "difference_eV": -0.78, "difference_%": -8.7, "between_eV": [7.809, 8.238]}, "The whole search in r²SCAN with half the time step": {"eV": 8.91, "difference_eV": -0.01, "difference_%": -0.1, "between_eV": [8.662, 9.138]}}, "structure": {"about": "In Å, with atoms counted from 0.", "cell": [[8.449, 0.0, 0.0], [0.0, 8.449, 0.0], [0.0, 0.0, 20.4]], "symbols": ["Ti", "Ti", "Ti", "Ti", "Ti", "Ti", "Ti", "Ti", "N", "N", "N", "N", "N", "N", "N", "N", "Ti", "Ti", "Ti", "Ti", "Ti", "Ti", "Ti", "Ti", "N", "N", "N", "N", "N", "N", "N", "N", "Ti", "Ti", "Ti", "Ti", "Ti", "Ti", "Ti", "Ti", "N", "N", "N", "N", "N", "N", "N", "N", "Ti", "Ti", "Ti", "Ti", "Ti", "Ti", "Ti", "Ti", "N", "N", "N", "N", "N", "N", "N", "O"], "positions": [[2.112, 4.224, 2.0], [4.224, 6.336, 2.0], [2.112, 0.0, 2.0], [4.224, 2.112, 2.0], [6.336, 4.224, 2.0], [0.0, 6.336, 2.0], [6.336, 0.0, 2.0], [0.0, 2.112, 2.0], [4.224, 4.224, 2.0], [6.336, 6.336, 2.0], [4.224, 0.0, 2.0], [6.336, 2.112, 2.0], [0.0, 4.224, 2.0], [2.112, 6.336, 2.0], [0.0, 0.0, 2.0], [2.112, 2.112, 2.0], [4.224, 4.224, 4.112], [6.336, 6.336, 4.112], [4.224, 0.0, 4.112], [6.336, 2.112, 4.112], [0.0, 4.224, 4.112], [2.112, 6.336, 4.112], [0.0, 0.0, 4.112], [2.112, 2.112, 4.112], [6.336, 4.224, 4.112], [0.0, 6.336, 4.112], [6.336, 0.0, 4.112], [0.0, 2.112, 4.112], [2.112, 4.224, 4.112], [4.224, 6.336, 4.112], [2.112, 0.0, 4.112], [4.224, 2.112, 4.112], [6.337, 4.224, 6.312], [-0.019, 6.356, 6.281], [6.337, 0.0, 6.192], [-0.019, 2.093, 6.281], [2.112, 4.224, 6.259], [4.243, 6.356, 6.281], [2.112, 0.0, 6.312], [4.244, 2.093, 6.281], [0.006, 4.224, 6.262], [2.112, 6.331, 6.262], [-0.005, 0.0, 6.261], [2.112, 2.118, 6.262], [4.218, 4.224, 6.262], [6.337, 6.342, 6.261], [4.23, 0.0, 6.261], [6.337, 2.107, 6.261], [0.031, 4.225, 8.297], [2.112, 6.306, 8.297], [0.107, 0.0, 8.295], [2.112, 2.143, 8.297], [4.193, 4.225, 8.297], [6.337, 6.228, 8.294], [4.118, 0.0, 8.295], [6.337, 2.221, 8.294], [2.112, 0.0, 8.492], [4.243, 2.094, 8.466], [8.43, 2.094, 8.466], [6.337, 4.224, 8.491], [-0.019, -2.094, 8.466], [4.243, 6.355, 8.467], [2.112, 4.225, 8.47], [-2.112, 0.0, 8.351]], "held_atoms": [0, 1, 2, 3, 4, 5, 6, 7, 8, 9, 10, 11, 12, 13, 14, 15, 16, 17, 18, 19, 20, 21, 22, 23, 24, 25, 26, 27, 28, 29, 30, 31], "kicked_atoms": [63], "direction_of_the_kick": [0, 0, 1], "moves_of_over_0.2_Å_by_the_end_of_the_trial_at_8.929_eV": {"O 63": [0.0, 0.0, 4.08]}}, "run_times": ["r²SCAN relaxation in VASP (64 atoms): 749 s on 32 vCPUs (AMD EPYC).", "single point in VASP (r²SCAN), 10 runs (63 to 64 atoms): 181 to 665 s each on 32 vCPUs (AMD EPYC, Intel Xeon).", "single points of a free atom or molecule in VASP, in several spin states (r²SCAN) (1 atoms): 37 s on 16 vCPUs (AMD EPYC).", "a leg of a r²SCAN trajectory in VASP, 16 runs (64 atoms): 1,954 to 5,812 s each on 32 vCPUs (AMD EPYC, Intel Xeon).", "PBEsol relaxation in VASP (64 atoms): 472 s on 32 vCPUs (AMD EPYC).", "a leg of a PBEsol trajectory in VASP, 4 runs (64 atoms): 2,109 to 4,986 s each on 32 vCPUs (AMD EPYC, Intel Xeon).", "single point in VASP (PBEsol), 2 runs (63 atoms): 184 to 194 s each on 32 vCPUs (AMD EPYC).", "single points of a free atom or molecule in VASP, in several spin states (PBEsol) (1 atoms): 27 s on 16 vCPUs (AMD EPYC).", "RPBE relaxation in VASP (64 atoms): 432 s on 32 vCPUs (AMD EPYC).", "a leg of a RPBE trajectory in VASP, 7 runs (64 atoms): 1,588 to 5,749 s each on 32 vCPUs (AMD EPYC).", "single point in VASP (RPBE), 3 runs (63 atoms): 229 to 321 s each on 32 vCPUs (AMD EPYC, Intel Xeon).", "single points of a free atom or molecule in VASP, in several spin states (RPBE) (1 atoms): 9 s on 16 vCPUs (AMD EPYC).", "single points in VASP (r²SCAN, r²SCAN+rVV10, PBEsol, RPBE), 2 runs (63 to 64 atoms): 180 to 259 s each on 32 vCPUs (AMD EPYC).", "single points of a free atom or molecule in VASP, in several spin states (r²SCAN, r²SCAN+rVV10, PBEsol, RPBE) (1 atoms): 45 s on 16 vCPUs (AMD EPYC).", "r²SCAN single point in VASP, with Bader's charges by critic2 (64 atoms): 191 s on 32 vCPUs (Intel Xeon)."]}